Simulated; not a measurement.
{"formula": "Ru(HF2)F4", "space_group": "P-1", "property": "Mössbauer parameters", "of": {"nucleus": "99Ru"}, "method": {"name": "r²SCAN+rVV10", "program": "dft", "known_error": "In our tests its isomer shifts missed 11 measured ones by 0.06 mm/s on average, of a range of 1.9."}, "notes": ["The parameters are for atoms at rest. Velocities are for the γ ray of 89.4 keV. The coupling is eQVzz, for the excited level's tabulated quadrupole moment Q of +231 mb (Stone, IAEA, INDC(NDS)-0833, 2021).", "The hyperfine field rests on the calculated magnetic order, leaves out its orbital and dipolar parts, which can be as large, and isn't given as a value. In our tests on two oxides, with parallel spins, it was 0.9 and 2.9 times the measured one.", "The isomer shift is against Ru metal, from the density at the nucleus by a straight line that is fitted to the measured shifts of 11 sites. Four of those are complex ions, which we calculated in salts of our own choice. We haven't compared this nucleus's calculated couplings with measured ones.", "The gradients are those of the magnetic state, whose order, uneven filling of the orbitals or slight distortion can give a site a gradient or an asymmetry that the structure's symmetry forbids.", "The gradient at Ru depends on how its open d shell is filled, which spin–orbit coupling, left out here, can change. In our tests on four salts of Fe with nearly degenerate d orbitals, the splittings were mostly 1.6 to 3 times too large.", "The remaining notes are on the crystal's structure and ground state.", "Without a U, the gap in r²SCAN+rVV10 of a compound with moments on an open d shell can be several times too narrow.", "r²SCAN+rVV10 can choose the wrong magnetic order, or give one to a crystal that really has none."], "caution": "The crystal's structure or ground state is in some doubt; see the notes after the results.", "values": {"sites": {"Ru": {"isomer_shift_mm_per_s": -0.01, "quadrupole_coupling_mm_per_s": 1.46, "Vzz_1e21_V_per_m2": 18.8, "asymmetry": 0.02, "Vzz_axis": "towards a neighbouring F", "contact_hyperfine_field_T": null}}}, "structure": {"cell": {"a": 4.925, "b": 4.874, "c": 5.084, "alpha": 90.66, "beta": 114.3, "gamma": 119.7}, "sites": [["Ru", "1a", 0, 0, 0], ["H", "1f", 0.5, 0, 0.5], ["F", "2i", 0.1258, 0.3779, 0.2322], ["F", "2i", 0.1929, 0.2365, 0.7749], ["F", "2i", 0.4554, 0.0657, 0.277]], "relaxed_in": "r²SCAN+rVV10", "starting_structure": "a calculated one from the Alexandria database"}, "ground_state": {"method": "r²SCAN+rVV10", "program": "dft", "energy_above_hull_meV_per_atom": 24, "magnetic_order": "antiferromagnetic"}, "notes_on_the_results": {"notes": ["At Ru the calculation gives a contact hyperfine field of size 56.2 T.", "By Löwdin's projections, Ru's d orbitals hold 5.60 electrons, and dxy + dx²−y² − (dxz + dyz)/2 − dz² is +0.09, with z along the axis of Vzz. These counts move charge from anions to cations, so they compare only between sites with like neighbours, and to about 0.03 electron. A positive imbalance makes Vzz more positive, but uneven p orbitals, which aren't counted, often outweigh it.", "The remaining notes are on the crystal's structure and ground state.", "The ground state leaves out spin–orbit coupling, which is strong on Ru, and can change or remove the moments, and with them the order and any gap."]}, "run_times": {"this_property": ["r²SCAN+rVV10 single point with electric field gradients (16 atoms, 224 k-points, spin-polarised): 33 s on 16 vCPUs (Intel Xeon).", "r²SCAN+rVV10 single point (16 atoms, 224 k-points, spin-polarised): 55 s on 16 vCPUs (Intel Xeon).", "Together these used 23 vCPU-minutes."]}}